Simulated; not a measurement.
{"formula": "Cs2ThI4Br2", "space_group": "C2/m", "property": "effective masses", "method": {"name": "r²SCAN+rVV10 without spin–orbit coupling or phonons, as the bare bands' conductivity masses, averaged over each edge's carriers at 300 K", "program": "The DFT code and BoltzTraP2 26.3.1"}, "notes": ["A carrier's mass is the harmonic mean over directions.", "The distance to the next band is the least at one k-point, among the states within 0.1 eV of the edge.", "In reality an actinide's 5f bands are much changed by spin–orbit coupling and by correlation, which are left out, so the figures for any edge that is made of them are only a rough guide.", "Coordinates of k are in the reciprocal axes of the conventional cell.", "The remaining notes are on the crystal's structure and ground state.", "The gap of a halide in r²SCAN+rVV10 is typically 25 to 35% too narrow, by our tests.", "With spin–orbit coupling a gap in r²SCAN+rVV10 is usually too narrow, so it needn't be nearer the real one than the gap without."], "caution": "Some of these results are doubtful; see the notes after them.", "structure": {"cell": {"a": 13.854, "b": 8.465, "c": 6.773, "beta": 95.39}, "sites": [["Cs", "4i", 0.3404, 0, 0.7243], ["Th", "2a", 0, 0, 0], ["I", "8j", 0.1001, 0.2592, 0.774], ["Br", "4i", 0.1584, 0, 0.2887]], "relaxed_in": "r²SCAN+rVV10", "starting_structure": "a calculated one from the Alexandria database"}, "values": {"electron_mass_mₑ": 5.8, "electron_masses_by_direction_mₑ": {"along b": 3.2, "at 14° from [10−1]": 6.0, "at 24° from [101]": 28}, "electron_density_of_states_mass_mₑ": 5.4, "effective_density_of_conduction_states_at_300_K_per_cm3": 3.1e+20, "conduction_bottom_at": "Γ", "distance_to_the_next_conduction_band_eV": 0.0, "hole_mass_mₑ": 2.4, "hole_masses_by_direction_mₑ": {"along b": 0.92, "at 27° from c": 6.8, "at 5° from [101]": 26}, "hole_density_of_states_mass_mₑ": 5.4, "effective_density_of_valence_states_at_300_K_per_cm3": 3.1e+20, "valence_top_at": "Γ", "distance_to_the_next_valence_band_eV": 0.12}, "ground_state": {"method": "r²SCAN+rVV10", "program": "dft", "energy_above_hull_meV_per_atom": 5, "magnetic_order": "none"}, "notes_on_the_results": {"notes": ["With spin–orbit coupling the conduction bottom is at a point near k = (0.39, 0, 0.14), so the electrons' masses may differ from these.", "With spin–orbit coupling the valence top is at a point near k = (0.22, 0, 0.31), so the holes' masses may differ from these."], "on_the_method": {"known_error": "We have no test on bands as narrow as its electrons', whose masses depend strongly on the functional, and whose real carriers often hop as small polarons."}}, "run_times": {"this_property": ["r²SCAN+rVV10 single point with band energies, 5 runs (9 atoms, 30 k-points): from 15 s (bands at 40 k-points) to 49 s (bands at 320 k-points) on 16 vCPUs (Intel Xeon), summing to 2.7 min.", "BoltzTraP2, band interpolation and Boltzmann transport (9 atoms, 16 bands, 538 irreducible k-points): 5 s on 4 vCPUs (AMD EPYC).", "Together these used 44 vCPU-minutes."]}}